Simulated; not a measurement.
{"formula": "CrCoP", "space_group": "Pnma", "property": "magnetic ground state among collinear orders", "method": {"name": "r²SCAN", "program": "dft", "known_error": "On metals of V to Ni other than oxides and halides in our tests, it told rightly whether a magnet has a net moment or is an antiferromagnet in 82 of 96, made strong magnets' net moments 14% too large on average, and gave moments to 13 of 22 that have no magnetic order."}, "notes": ["The moments are spins alone, and a site's is that within a sphere whose radius is about 0.4 of its atom's shortest bond.", "The polarisation is averaged over about 0.1 eV.", "Moments that are too large can reverse the polarisation's sign, as they do in iron.", "In our tests r²SCAN made most magnetic metals' net moments too large, a few by over half. A weak moment can be several times too large, and even a large one may not be real.", "r²SCAN's large moments on Cr made several metals' volumes over 5% too large in our tests."], "caution": "Some of these results are doubtful; see the notes after them.", "structure": {"cell": {"a": 5.872, "b": 3.519, "c": 6.667}, "sites": [["Cr", "4c", 0.0258, 0.25, 0.1698], ["Co", "4c", 0.1441, 0.25, 0.5659], ["P", "4c", 0.2714, 0.25, 0.8757]], "relaxed_in": "r²SCAN", "starting_structure": "a calculated one from the Materials Project"}, "values": {"magnetic_order": "ferrimagnetic", "kind_of_order_is_decided_in_this_method": false, "net_moment_μB_per_formula_unit": 1.41, "magnetisation_T": 0.48, "site_moments_μB": {"Cr": [2.62, 2.57, -2.87], "Co": {"from": -0.35, "to": 0.56}, "P": [-0.03, -0.09]}, "spin_polarisation_at_fermi_level_percent": 6, "list_of_orders": [{"order": "spins opposed in all of the Cr–Cr pairs at 2.95 Å, all at 3.08 Å and all at 6.37 Å", "energy_meV_per_magnetic_atom": -57}, {"order": "spins opposed in none of the Cr–Cr pairs at 2.95 Å, all at 3.08 Å and all at 6.37 Å", "energy_meV_per_magnetic_atom": -49}, {"order": "the ground state's order (spins opposed in half of the Cr–Cr pairs at 2.95 Å, half at 3.08 Å and half at 6.37 Å)", "energy_meV_per_magnetic_atom": -40}, {"order": "spins opposed in half of the Cr–Cr pairs at 2.95 Å, all at 3.08 Å and none at 6.37 Å", "energy_meV_per_magnetic_atom": -31}, {"order": "parallel spins", "energy_meV_per_magnetic_atom": 0}]}, "ground_state": {"method": "r²SCAN", "program": "dft", "energy_above_hull_meV_per_atom": 0}, "notes_on_the_results": {"notes": ["By their coarse meshes of k-points, the list's energies can be several meV off.", "The magnetic order is undecided, since the lowest states are too close to rank with confidence. One of them has opposed spins and no net moment, and the values are for another. Spins are parallel out to 2.71 Å, and opposed in half of the Co–Cr pairs at 2.73 Å and in half of the Cr–Cr pairs at 2.88 Å.", "This is the lowest state found from 54 collinear starts. The list's distances and energies, per magnetic atom, are from rougher runs with fewer k-points, on the structure relaxed from parallel spins. With the two compared states relaxed and with the full k-points, this state lies 69 meV per magnetic atom below parallel spins. The order that is lowest in the list ends 1.3 meV per magnetic atom above this one. The list leaves out further states, from −12.2 up. The atoms that count as magnetic here are all of the Cr and 1/4 of the Co.", "In its magnetic order, a distortion strains the crystal by up to 0.4% and shifts atoms by up to 0.06 Å, which is averaged out in the structure that is given."]}}